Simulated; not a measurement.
{"formula": "AuAlO2", "space_group": "R-3m", "property": "refractive index and optical absorption", "method": {"name": "r²SCAN by independent particles, moved to HSE06's gap, without excitons, local fields, phonons or spin–orbit coupling", "program": "dft", "known_error": "In our tests on 54 crystals with direct gaps over 1.2 eV, it missed the refractive index measured below the gap by 3% on average, while Abbe numbers were about a quarter too high, and absorption near the edge was often only half the measured."}, "notes": ["If p, d or f levels of Au form a band edge, spin–orbit coupling mixes them, which can shrink the spread between polarisations.", "The onsets share the error of HSE06's gap. In our tests on 150 semiconductors to which it gave 1 to 4 eV, HSE06 missed the measured gap by 0.3 eV on average, and was up to about 1 eV too narrow in ionic ones.", "Coordinates of k are in the reciprocal axes of the conventional cell."], "caution": "Some of these results are doubtful; see the notes after them.", "structure": {"cell": {"a": 2.9, "c": 18.336}, "sites": [["Au", "3a", 0, 0, 0], ["Al", "3b", 0, 0, 0.5], ["O", "6c", 0, 0, 0.1153]], "relaxed_in": "r²SCAN", "starting_structure": "a calculated one from the Open Quantum Materials Database"}, "values": {"refractive_index_at_long_wavelengths": 2.65, "electronic_permittivity": 7.05, "refractive_index_at_589_nm": 2.99, "refractive_index_at_589_nm_by_polarisation": {"across c": 3.25, "along c": 2.38}, "birefringence_at_long_wavelengths": 0.521, "birefringence_at_589_nm": 0.869, "abbe_number": null, "onset_of_direct_absorption_at_1_per_μm_eV": 2.71, "onset_above_band_gap_eV": 0.97, "onset_of_direct_absorption_at_10_per_μm_eV": 2.76, "direct_absorption_at_589_nm_per_μm": 0, "efficiency_of_an_ideal_solar_cell_0.5_μm_thick_by_direct_absorption_percent": 5.0}, "ground_state": {"method": "r²SCAN", "program": "dft", "energy_above_hull_meV_per_atom": 15, "magnetic_order": "none"}, "notes_on_the_results": {"notes": ["Every transition is moved up by 0.50 eV, which makes the least direct gap 2.71 eV, as in HSE06. The band gap in HSE06 is 1.74 eV, and without phonons nothing is absorbed between the two.", "The transition across r²SCAN's least direct gap, at a point near k = (0.46, 0, 1.2), is allowed: its Kane energy 2|p|²/m is 5.21 eV, as a mean over polarisations (7.8 across c and 0.00 along c).", "Some polarisation reaches 1 per μm at 2.71 eV, and at 2.88 eV all of them do, a spread of 0.17 eV. By axis, it is first reached at 2.71 eV across c and 2.88 eV along c.", "Up to 10 eV, the mean ε₂, smoothed by 0.1 eV, has peaks of 12 at 4.0 eV and 6.4 at 5.7 eV.", "The mean index rises by 0.4617 from 656 to 486 nm, for an Abbe number of 4.3, which doesn't count, since the crystal absorbs at or near those wavelengths.", "Sunlight (AM1.5G) offers 21.4 mA/cm² above the band gap of 1.74 eV, of which a film 500 nm thick on a mirror, with no reflection at its front, absorbs 3.9 by direct transitions. With only the radiative loss of a perfect absorber with that gap, a film's efficiency would be 5.0%. With so indirect a gap a real film also absorbs with a phonon's help, as silicon does, and could be far more efficient.", "Spin–orbit coupling, which is left out, narrows the least direct gap by 0.29 eV, and may move the onsets by as much.", "The remaining notes are on the crystal's structure and ground state.", "In our tests on compounds of Rh, Ir, Pd, Pt or Au with oxygen or a halogen, so narrow a gap in r²SCAN was typically 45 to 65% narrower than HSE06's, which may itself be too wide."]}, "run_times": {"this_property": ["HSE06 single point with band energies (4 atoms, 432 k-points, bands at 3 k-points): 11 s on 16 vCPUs (AMD EPYC).", "r²SCAN single point with independent-particle optics (4 atoms, 722 k-points, 361-point k-mesh for the optics, 29 bands, k·p interpolation between the k-points): 10 s on 4 vCPUs (AMD EPYC).", "r²SCAN single point with independent-particle optics (4 atoms, 722 k-points, 1 k-point for the optics, 7 empty bands): 6 s on 4 vCPUs (AMD EPYC).", "Together these used 4.0 vCPU-minutes."]}}